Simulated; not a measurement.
{"formula": "FeCo2NiN", "space_group": "P4/mmm", "property": "optical response and colour of a metal", "method": {"name": "r²SCAN", "program": "dft", "known_error": "In our tests on 21 metals, its reflectance near 633 nm missed the measured one by 4 percentage points in the median, but by 19 to 28 in copper, TiN and AuAl₂, and in an earlier test by 38 in VN."}, "notes": ["The spectrum is that of independent particles, without local fields or spin–orbit coupling. The free electrons' damping isn't calculated, but taken as 0.1 eV. The transitions between bands are smeared by 0.1 eV, and their lifetimes, which would smooth peaks and dips, are left out.", "A reflectance is a flat surface's at normal incidence, and the colour is that of its mirror reflection in daylight. They and ε are means over polarisations. The film is free-standing and has that mean ε, and the sunlight is AM1.5G. The sphere is far smaller than the wavelength, and a value for a range is a mean over photon energy.", "These are the figures of the magnetic order that is given, and can change much with that order. The plasma energy and colour can be far off if the moments are false.", "The lowest plasmon is taken as the first energy at which ε₁ rises through zero with an ε₂ under 2, or under 5 if that zero is sharp. The strongest peak of energy loss can lie far higher. Over 8 eV ε₁ often grazes zero, so the plasmon can be many eV wide, and another zero could have counted. Its energy hasn't been tested against measurement.", "The remaining notes are on the crystal's structure and ground state.", "r²SCAN can give a metal moments that are too large, or that the real one lacks, and can choose the wrong order."], "structure": {"cell": {"a": 3.687, "c": 3.796}, "sites": [["Fe", "1a", 0, 0, 0], ["Co", "2e", 0, 0.5, 0.5], ["Ni", "1c", 0.5, 0.5, 0], ["N", "1b", 0, 0, 0.5]], "relaxed_in": "r²SCAN", "starting_structure": "a calculated one from the Alexandria database"}, "values": {"unscreened_plasma_energy_of_free_electrons_eV": 3.41, "polarisation_of_plasmon_and_onset": "none, as they are those of the mean ε", "lowest_plasmon_eV": 12.66, "interband_onset_eV": null, "reflectance_percent": {"450 nm": 51, "550 nm": 49, "633 nm": 52, "650 nm": 52}, "permittivity_at_633_nm": {"ε1": 1.1, "ε2": 19}, "interband_ε2": {"0.5 eV": 38, "0.75 eV": 36, "1 eV": 43, "1.25 eV": 35, "1.5 eV": 21, "2 eV": 18, "3 eV": 13, "5 eV": 9.3}, "colour_CIELAB": {"L*": 76, "a*": 1, "b*": 0, "C*": 1}, "sunlight_absorbed_by_an_opaque_piece_percent": 45, "daylight_through_a_10_nm_film_percent": 25, "width_of_hyperbolic_range_eV": 0.0, "absorption_of_a_small_sphere_in_water_um2_per_um3": {"400 to 700 nm": 15, "700 to 1350 nm": 5.3}, "mean_interband_ε2_from_800_to_2500_nm": 35}, "ground_state": {"method": "r²SCAN", "program": "dft", "energy_above_hull_meV_per_atom": 93, "magnetic_order": "ferromagnetic"}, "notes_on_the_results": {"notes": ["The mean ε₁ first rises through zero at 0.55 eV, but with an ε₂ of 42 that is too damped to count as a plasmon. The lowest zero that is sharp, or has little loss, is the plasmon at 12.66 eV.", "Up to 8 eV, the mean ε₂ of the transitions between bands has a local peak of 43 at 1.0 eV. It is already over 1 at 0.3 eV, the lowest energy that is looked at, so no onset is given. A clear window, in which it stays under 1 just above the plasmon, is looked for only where the plasmon lies under 5 eV.", "At 633 nm, by axis, ε is 1.9 + 18i across c and −0.51 + 21i along c. Depending on the polarisation, it reflects 50% across c and 55% along c, a contrast of 5 points.", "The absorption of a small sphere of it in water has no strong, clear peak between 0.5 and 5 eV, but rises to 55 μm² per μm³ by 5 eV. The sphere's plasmon needs ε₁ near −3.5 and a small ε₂.", "From 1.94 eV to 2.36 eV, ε₁ is negative for one polarisation and positive for another, and that is the widest of several such stretches. But to count as hyperbolic it has to be larger in size than ε₂ in both, and no such range is 0.05 eV wide. Within that stretch it comes nearest at 2.08 eV, where ε is 3.7 + 16i across c and −2.6 + 18i along c."]}, "run_times": {"this_property": ["r²SCAN single point with independent-particle optics (5 atoms, 1,694 k-points, 847-point k-mesh for the optics, 80 bands, k·p interpolation between the k-points, spin-polarised): 2.2 min on 4 vCPUs (Intel Xeon)."]}}